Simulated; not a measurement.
{"formula": "CeMoO4Cl", "space_group": "Pc", "property": "the band gap in LAK, TASK, mTASK or HLE17, semilocal stand-ins for a hybrid", "method": {"name": "a meta-GGA made for gaps, starting from the crystal as relaxed in r²SCAN+U (U = 1 eV on Ce and 2.7 eV on Mo)", "program": "VASP 6.6.1", "settings": {"functional": "TASK"}, "run_in": "TASK", "in_general": "Each meta-GGA is self-consistent on the ground state's structure and magnetic order, without spin–orbit coupling. Against measured gaps, our mean signed errors for s–p semiconductors and for insulators over 4.5 eV were: TASK +0.1 and −0.5 eV, mTASK +0.4 and +0.5, LAK −0.2 and −2.4, HLE17 −0.3 and −1.7, and r²SCAN −0.6 and −2.5. All were low for oxides with empty d shells, and TASK averaged −0.7 in oxides and fluorides. VASP gives the levels, and our own scripts find the band edges. Any check in GPAW calls Libxc through a wrapper of our own for LAK and HLE17, and makes some of its PAW files afresh.", "caveats": ["In an insulator, potentials of this kind put the f levels of Ce too near the Fermi level. So a real gap that involves them usually comes out too small, and is often missing where the shell holds electrons."]}, "notes": ["In an insulator, potentials of this kind put the f levels of Ce too near the Fermi level. So a real gap that involves them usually comes out too small, and is often missing where the shell holds electrons."], "caution": "Some of these results are doubtful; see the notes after them.", "values": {"band_gap_in_TASK_in_eV": 0.41, "excess_of_the_least_direct_gap_over_the_band_gap_in_TASK_in_eV": 0}, "structure": {"cell": {"a": 9.585, "b": 5.846, "c": 7.906, "beta": 90.02}, "sites": [["Ce", "2a", 0, 0.053, 0], ["Ce", "2a", 0.419, 0.4463, 0.2489], ["Mo", "2a", 0.5666, 0.0019, 0.0325], ["Mo", "2a", 0.8526, 0.494, 0.7816], ["O", "2a", 0.4745, 0.2686, 0.5256], ["O", "2a", 0.4811, 0.2619, 0.9672], ["O", "2a", 0.5534, 0.0662, 0.2518], ["O", "2a", 0.6733, 0.5079, 0.2438], ["O", "2a", 0.7459, 0.016, 0.4973], ["O", "2a", 0.8649, 0.4318, 0.0013], ["O", "2a", 0.9391, 0.2311, 0.2757], ["O", "2a", 0.9441, 0.2388, 0.7177], ["Cl", "2a", 0.1876, 0.4852, 0.9961], ["Cl", "2a", 0.2316, 0.0113, 0.2487]], "relaxed_in": "r²SCAN+U (U = 1 eV on Ce and 2.7 eV on Mo)", "starting_structure": "a measured one from the Crystallography Open Database"}, "notes_on_the_results": {"notes": ["Band gap in TASK, by VASP, on the structure and in the magnetic order that r²SCAN+U gave: 0.41 eV, direct, at the zone-boundary point k = (0.5, 0, 0). Both edges belong to the majority spin. It has no U, but was started by a run in r²SCAN with one, in the ground state's filling of the d and f orbitals, and ended with markedly different occupations. Here k is in the reciprocal axes of the conventional cell.", "Band gap in r²SCAN+U itself, by our DFT code in the ground state: 1.29 eV, direct, at the zone-boundary point k = (0.5, 0, 0).", "Moments within atomic spheres in TASK: Ce 0.93 μB (r²SCAN+U has 0.95)."], "on_the_method": {"caveats": ["The run that gave this gap has no U, but was started by a run in r²SCAN with one, in the ground state's filling of the d and f orbitals, and ended with markedly different occupations."]}}, "run_times": {"this_calculation": ["VASP, TASK ground state and band-edge search, including its r²SCAN+U start (28 atoms, 24 k-points, spin-polarised): 2.0 h on 16 vCPUs (AMD EPYC)."]}}